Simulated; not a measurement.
{"film": "borosilicate glass with four B to 15 Si", "guest": "Pd", "charge": "0", "method": "Plane-wave PAW DFT in our DFT code, at Γ, in fixed periodic cells with one added atom of the guest. Many starts were proposed by a learned potential, and r²SCAN found every structure here, with a cutoff of 330 eV, coarse grids and a held total spin. Energies are single points at those structures, with a free spin and the program's search for lower electronic states, in r²SCAN, r²SCAN+rVV10 and PBEsol at 570 eV, and in HSE06 and DD-PBE0 at 510 eV. (The cutoffs are smooth, and the program's warnings quote their upper ends, 10% higher.) Another method may prefer another site, spin or path than r²SCAN's. DD-PBE0 is PBE0 with 1/ε∞ of exact exchange, here 0.47. A full shell with a wide gap was tested for a magnetic state only in r²SCAN. There is no spin–orbit coupling, and no thermal or zero-point term. A cell's highest filled and lowest empty Kohn–Sham levels are given where they lie at the guest, shifted for its images, which can put them outside the gap.", "cells": "The film is modelled by 5 periodic cells, with no surface, which were chosen from 12 for a low energy and a wide gap. Each was built from chosen groups, with no dangling bond, by Wooten, Winer and Weaire's bond switching on our own rough springs, at a chosen 2.12 g/cm³, so its chemistry is assumed, and a deposited film has more defects. The learned potential PET-MAD-S 1.6 then relaxed each, with or without a brief anneal, and kept whichever of 40 or more local disturbances lowered it, and r²SCAN+rVV10 relaxed it to zero stress. This record uses 2 of them.", "check_against_measurements": "This film and charge haven't been checked. In the method's main check, which it missed, singly charged ions' barriers in SiO₂ and As₂Se₃ were about a quarter too low. Six looser comparisons were from 56% too low to 31% too high, and four disputed or doubtful measurements were missed by factors of 2 to 9.", "known_errors": "Cells' barriers scatter by a median 21% of their mean. A missed chain leaves a barrier too high, and a missed site too low. Searched twice as hard from another seed, 11 barriers under 2.8 eV moved by a mean of 7% (37% at worst). Higher ones are usually too high: 11 moved by a mean of 12% (39% at worst), mostly downwards. The RPA, at r²SCAN's structures, differed from 113 full shells' barriers by a mean of 4%, and VASP's r²SCAN from 14 barriers by 1%. In cells four times as large, 9 barriers at charge +1 moved by a mean of 1.4%, and 3 other saddles weren't found again. Real films have rarer and deeper traps, and other defects, than a few small cells do.", "film_alone": {"atoms_in_a_cell": {"Si": 30, "B": 8, "O": 72}, "density_g_per_cm3": 2.11, "r²SCAN_permittivity_at_Γ_as_a_median_of_three_cells": {"static": 3.62, "optical": 2.11}, "gap_at_Γ_eV": {"r²SCAN": 6.36, "r²SCAN+rVV10": 6.22, "PBEsol": 5.68, "HSE06": 7.48, "DD-PBE0": 10.54}}, "definitions": "A cell's barrier is the highest top on the lowest chain of hops found that takes the guest from its lowest site to a site at least 10 Å away, and counts from the lowest site. The search, in r²SCAN, pulled the guest from the low sites in many directions, ran elastic bands between some of them, converged the saddles that mattered, and relaxed to both sides of each. The other methods were run only at the first site and r²SCAN's one or two highest tops, so they can miss their own highest. It's that atom's own barrier, with no field and no other defect. The charge is the whole cell's, and the barrier has no correction for its images. The film's strain energy is that of its atoms as they stand, with the guest taken away, over the untouched film. Its lasting change compares the last site with the first, each emptied and relaxed. Two of the film's atoms count as bonded up to 0.33 Å over their covalent radii's sum, unless both are Si, Ge, B or P and they share two or more N, O or C neighbours. A bond is listed as broken or made only if their distance also changes by over 0.5 Å, and a metal's contacts with metals, Si or Ge aren't listed.", "this_charge's_mean_energy_over_the_stablest_at_mid-gap_eV": {"r²SCAN": 0.0, "HSE06": 0.0}, "mean_barrier_eV": {"r²SCAN": 0.74, "r²SCAN+rVV10": 0.74, "PBEsol": 0.88, "HSE06": 0.58, "DD-PBE0": 0.46}, "methods_spread_percent_of_r²SCAN's": 57, "methods_agree_on_the_cells'_order": false, "rates": {"about": "log₁₀ of the rate a second of such a move, from each method's mean barrier, with an assumed prefactor of 10¹³ a second, no field, and the film and the charge unchanged. An error of 0.2 eV is 1.5 powers of ten at 400 °C.", "100 °C": {"r²SCAN": 3.0, "r²SCAN+rVV10": 3.0, "PBEsol": 1.1, "HSE06": 5.2, "DD-PBE0": 6.8, "r²SCAN's_slowest_and_fastest_cells": [2.9, 3.2]}, "400 °C": {"r²SCAN": 7.5, "r²SCAN+rVV10": 7.5, "PBEsol": 6.4, "HSE06": 8.7, "DD-PBE0": 9.6, "r²SCAN's_slowest_and_fastest_cells": [7.4, 7.6]}}, "by_cell": {"cell 1": {"search": "150 pulls and 5 bands met 67 sites and 22 converged saddles, in 7,545 force calls, of which the last 3,748 gained little or nothing.", "barrier_eV": {"r²SCAN": 0.75, "r²SCAN+rVV10": 0.73, "PBEsol": 0.78, "HSE06": 0.71, "DD-PBE0": 0.61}, "r²SCAN": {"lowest_site": {"film's_bonds_changed": "none", "neighbours_Å": "O 2.11, O 2.22", "guest's_Bader_charge_e": 0.08, "cell's_moment_μB": 0, "highest_filled_level": {"over_the_film's_valence_edge_eV": 3.09, "share_on_the_guest": 0.83}, "film's_strain_energy_eV": 0.39, "atoms_within_3.6_Å_of_the_guest_xyz": "O -0.20 -1.01 1.84; O 0.13 1.05 -1.95; B 1.21 -0.97 1.74; O 1.92 0.00 2.41; O -2.88 -0.72 -0.84; Si 0.06 -0.14 -3.09; Si -1.12 -2.37 1.69; O 1.83 -2.15 1.38; O 1.12 -1.30 -2.72; Si 0.02 2.68 -1.78; B -0.46 -3.22 -0.86; O 1.09 3.14 -0.68; O -0.62 -3.32 0.49; O -1.46 -0.67 -3.11; Si -2.38 -1.57 -2.12; O -2.65 -1.89 1.52"}, "highest_top": {"distance_from_the_lowest_site_Å": 9.1, "film's_bonds_changed_since_then": "none", "neighbours_Å": "O 2.38, O 2.42, O 2.57, O 2.63", "guest's_Bader_charge_e": 0.05, "cell's_moment_μB": 0, "highest_filled_level": {"over_the_film's_valence_edge_eV": 3.95, "share_on_the_guest": 0.86}, "film's_strain_energy_eV": 0.25, "atoms_within_3.6_Å_of_the_guest_xyz": "O 0.91 -0.10 -2.19; O -2.16 -0.72 0.82; O 0.22 0.93 2.39; O 2.60 0.40 -0.04; Si -2.71 0.75 0.39; Si 2.32 0.51 -1.64; O -2.45 1.13 -1.16; Si -1.84 -2.29 0.60; Si -0.64 2.25 1.98; O -2.06 1.88 1.34; O -1.24 -2.70 -0.86; O 0.23 3.19 0.99; O -0.83 -2.86 1.71; B 1.29 0.65 3.22; Si 3.15 1.02 1.36"}, "hops": [{"top_eV": 0.54, "neighbours_at_the_top_Å": "O 2.18, O 2.20", "next_site_eV": 0.12, "neighbours_there_Å": "O 2.09, O 2.11, B 2.13", "guest_moves_Å": 3.0, "film's_largest_move_Å": 0.3, "lesser_sites_passed": 3}, {"top_eV": 0.69, "neighbours_at_the_top_Å": "O 2.26, O 2.36, Si 3.05", "next_site_eV": 0.06, "neighbours_there_Å": "O 2.17, B 2.19, O 2.19", "guest_moves_Å": 4.9, "film's_largest_move_Å": 0.3, "lesser_sites_passed": 3}, {"top_eV": 0.75, "neighbours_at_the_top_Å": "O 2.38, O 2.42, O 2.57, O 2.63", "next_site_eV": 0.61, "neighbours_there_Å": "O 2.18, Si 2.34, O 2.47, O 2.56", "guest_moves_Å": 3.0, "film's_largest_move_Å": 0.7, "lesser_sites_passed": 1}, {"top_eV": 0.74, "neighbours_at_the_top_Å": "O 2.33, Si 2.45, O 2.63, O 2.63, Si 2.84, Si 2.96", "next_site_eV": 0.49, "neighbours_there_Å": "O 2.30, O 2.30, Si 2.48", "guest_moves_Å": 1.7, "film's_largest_move_Å": 0.5}], "film's_bonds_changed_at_the_end": "none", "lasting_change_in_the_film_eV": 0.0}}, "cell 2": {"search": "126 pulls and 9 bands met 51 sites and 12 converged saddles, in 5,669 force calls, of which the last 3,822 gained little or nothing.", "barrier_eV": {"r²SCAN": 0.73, "r²SCAN+rVV10": 0.75, "PBEsol": 0.98, "HSE06": 0.46, "DD-PBE0": 0.32}, "r²SCAN": {"lowest_site": {"film's_bonds_changed": "none", "neighbours_Å": "O 2.22, B 2.23, B 2.28, O 2.37", "guest's_Bader_charge_e": 0.16, "cell's_moment_μB": 0, "highest_filled_level": {"over_the_film's_valence_edge_eV": 2.44, "share_on_the_guest": 0.84}, "lowest_empty_level": {"over_the_film's_valence_edge_eV": 5.6, "share_on_the_guest": 0.35}, "film's_strain_energy_eV": 0.64, "atoms_within_3.6_Å_of_the_guest_xyz": "O 0.75 2.06 0.32; B -0.81 -0.48 2.02; B 1.89 1.28 0.00; O 0.87 -2.00 -0.93; O -2.04 -0.84 1.44; O 0.06 -1.51 2.39; O -0.77 0.72 2.72; O -0.81 -1.07 -2.62; O 2.39 1.28 -1.28; O 2.74 0.90 0.98; Si 0.69 -1.69 -2.53; B 2.06 -2.34 -0.30; O 2.26 -2.14 1.01; Si 1.66 -1.67 2.45; Si 0.15 3.44 -0.30; O -1.26 3.16 -1.00; O 1.76 -0.58 -3.03; Si 1.94 1.03 -2.80"}, "highest_top": {"distance_from_the_lowest_site_Å": 6.8, "film's_bonds_changed_since_then": "none", "neighbours_Å": "O 2.29, O 2.49", "guest's_Bader_charge_e": 0.05, "cell's_moment_μB": 0, "highest_filled_level": {"over_the_film's_valence_edge_eV": 4.38, "share_on_the_guest": 0.9}, "film's_strain_energy_eV": 0.06, "atoms_within_3.6_Å_of_the_guest_xyz": "O 0.60 -1.57 -1.56; O 0.98 2.25 -0.44; Si 1.91 -0.90 -2.26; O 1.96 0.71 -2.33; Si 1.14 2.07 -2.05; O -0.23 -2.55 1.85; O -3.12 0.55 0.59; O -2.49 0.99 -1.86; B 0.10 -2.84 -1.70; O 1.90 1.90 2.08; O -0.28 1.99 -2.81; Si 1.68 2.93 0.85"}, "hops": [{"top_eV": 0.53, "neighbours_at_the_top_Å": "O 2.24, O 2.47", "next_site_eV": 0.31, "neighbours_there_Å": "B 2.18, O 2.47", "guest_moves_Å": 3.6, "film's_largest_move_Å": 0.3}, {"top_eV": 0.73, "neighbours_at_the_top_Å": "O 2.29, O 2.49", "next_site_eV": 0.46, "neighbours_there_Å": "O 2.21, O 2.25", "guest_moves_Å": 4.7, "film's_largest_move_Å": 0.5, "lesser_sites_passed": 2}, {"top_eV": 0.6, "neighbours_at_the_top_Å": "O 2.19, O 2.51, Si 3.08", "next_site_eV": 0.22, "neighbours_there_Å": "O 2.12, B 2.13, O 2.34, O 2.64", "guest_moves_Å": 1.5, "film's_largest_move_Å": 0.6}, {"top_eV": 0.34, "neighbours_at_the_top_Å": "B 2.09, O 2.35", "next_site_eV": 0.11, "neighbours_there_Å": "B 2.12, O 2.21, O 2.25", "guest_moves_Å": 1.4, "film's_largest_move_Å": 0.3}, {"top_eV": 0.57, "neighbours_at_the_top_Å": "O 2.30, O 2.42", "next_site_eV": 0.33, "neighbours_there_Å": "B 2.10, O 2.33", "guest_moves_Å": 2.4, "film's_largest_move_Å": 0.3}], "film's_bonds_changed_at_the_end": "none", "lasting_change_in_the_film_eV": 0.0}}}, "run_times": ["further relaxations at one charge, in r²SCAN at the searches' cutoff, in our DFT code, 2 runs (111 atoms): 117 to 119 s each on one H100.", "a stretch of the search for hops, in r²SCAN at the searches' cutoff, in our DFT code, 2 runs (111 atoms): 679 to 839 s each on one H100.", "single points in r²SCAN, with the search for lower states, in our DFT code, 6 runs (110 to 111 atoms): 179 to 1,610 s each on 8 vCPUs (AMD EPYC 9755).", "single points in r²SCAN, then r²SCAN+rVV10, then PBEsol, with the search for lower states, in our DFT code, 6 runs (111 atoms): 195 to 577 s each on 8 vCPUs (AMD EPYC 9755).", "single points in HSE06, then DD-PBE0, with the search for lower states, in our DFT code, 6 runs (111 atoms): 30 to 53 s each on one H100.", "relaxations of the film with the guest taken out, in r²SCAN at the searches' cutoff, in our DFT code, 2 runs (110 atoms): 375 to 411 s each on 4 vCPUs (AMD EPYC 9755)."]}